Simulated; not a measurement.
{"formula": "CaCuO2", "space_group": "P4/mmm", "property": "phonon spectrum", "method": {"name": "harmonic phonons by finite displacements in r²SCAN", "program": "The DFT code for the forces and phonopy 4.13 for the interpolation, with our own scripts for the force constants and sums", "known_error": "In our tests of r²SCAN on magnetic insulators, mostly with a U, the highest optical frequency at Γ, without any longitudinal shift, was typically 1% from the measured one and at worst 35% (17 crystals), and the entropy, which lacks the spins' part, up to 22% too low (4)."}, "notes": ["The force constants are from frozen waves at 12 distinct wavevectors, on a superlattice that is at least 10 Å across.", "The sums over the modes are given whether or not the crystal survives to each temperature, and leave out anharmonicity, thermal expansion and the spins' part.", "An instability between the calculated wavevectors could be missed, as could a weak one to a uniform strain.", "The Debye temperature is that of a Debye spectrum with the same mean frequency, and can lie far from the usual one, which rests on the sound waves.", "The dispersion's lines are in the reciprocal axes of the conventional cell, and run from Γ up to the wave that doubles the primitive cell. A point with * is interpolated, which is least sure for the lowest branches, and can make a real mode imaginary. Without the LO–TO splitting, its longitudinal modes may be too low at ζ = 0, and any interpolated point is less sure.", "The remaining notes are on the crystal's structure and ground state.", "A non-collinear magnetic order, of which none was calculated, may be lower.", "r²SCAN can choose the wrong magnetic order, or give one to a crystal that really has none."], "caution": "Some of these results are doubtful; see the notes after them.", "structure": {"cell": {"a": 3.837, "c": 3.162}, "sites": [["Ca", "1a", 0, 0, 0], ["Cu", "1d", 0.5, 0.5, 0.5], ["O", "2e", 0, 0.5, 0.5]], "relaxed_in": "r²SCAN", "starting_structure": "a calculated one from the Materials Project"}, "values": {"has_imaginary_modes": false, "highest_frequency_cm-1": 631, "optical_frequencies_at_gamma_cm-1": [132, 172, 223, 223, 254, 336, 336, 602, 602], "frequencies_at_zone_boundary_cm-1": {"X": [89, 124, 180, 183, 195, 230, 263, 282, 318, 427, 546, 583], "R": [104, 168, 190, 214, 242, 303, 314, 334, 334, 372, 524, 572], "A": [109, 159, 199, 199, 280, 286, 286, 306, 306, 420, 437, 589], "Z": [116, 123, 123, 173, 173, 302, 338, 351, 351, 395, 594, 594], "M": [152, 162, 162, 165, 174, 195, 195, 348, 348, 447, 488, 600]}, "dispersion_cm-1": {"(ζ, 0, 0)": {"ζ = 0": [0, 0, 0, 132, 172, 223, 223, 254, 336, 336, 602, 602], "ζ = 1/8*": [30, 66, 87, 134, 171, 221, 236, 251, 336, 353, 593, 597], "ζ = 1/4*": [57, 121, 137, 167, 172, 214, 243, 263, 333, 389, 574, 589], "ζ = 3/8*": [78, 131, 162, 178, 203, 231, 234, 283, 324, 417, 554, 584], "ζ = 1/2": [89, 124, 180, 183, 195, 230, 263, 282, 318, 427, 546, 583]}, "(ζ, ζ, 0)": {"ζ = 0": [0, 0, 0, 132, 172, 223, 223, 254, 336, 336, 602, 602], "ζ = 1/8*": [43, 57, 137, 140, 170, 228, 237, 248, 323, 381, 564, 614], "ζ = 1/4": [86, 123, 148, 166, 220, 229, 247, 255, 301, 451, 489, 631], "ζ = 3/8*": [125, 158, 162, 167, 200, 204, 213, 317, 330, 449, 485, 618], "ζ = 1/2": [152, 162, 162, 165, 174, 195, 195, 348, 348, 447, 488, 600]}, "(0, 0, ζ)": {"ζ = 0": [0, 0, 0, 132, 172, 223, 223, 254, 336, 336, 602, 602], "ζ = 1/8*": [38, 38, 80, 174, 197, 219, 219, 314, 338, 338, 601, 601], "ζ = 1/4": [74, 74, 111, 205, 205, 242, 248, 344, 344, 399, 598, 598], "ζ = 3/8*": [106, 106, 116, 186, 186, 287, 299, 349, 349, 418, 595, 595], "ζ = 1/2": [116, 123, 123, 173, 173, 302, 338, 351, 351, 395, 594, 594]}}, "density_of_states": {"bin_width_cm-1": 40, "percent_of_modes": [0, 1, 5, 9, 15, 15, 10, 12, 7, 2, 4, 4, 2, 2, 4, 6]}, "mean_frequency_cm-1": 293, "mean_frequency_by_element_cm-1": {"Ca": 212, "Cu": 225, "O": 368}, "debye_temperature_of_the_mean_frequency_K": 563, "widest_gap_cm-1": 0, "zero_point_energy_meV_per_atom": 54.6, "vibrational_free_energy_meV_per_atom": {"50 K": 54, "100 K": 53, "200 K": 43, "298 K": 25, "600 K": -69, "1000 K": -252}, "vibrational_entropy_J_per_K_mol_atoms": {"50 K": 0.8, "100 K": 4.7, "200 K": 14.0, "298 K": 21.6, "600 K": 37.4, "1000 K": 49.7}, "isochoric_heat_capacity_J_per_K_mol_atoms": {"50 K": 2.5, "100 K": 9.2, "200 K": 17.4, "298 K": 20.8, "600 K": 23.7, "1000 K": 24.5}, "isochoric_specific_heat_at_298_K_J_per_g_K": 0.612, "mean_on_site_force_constant_N_per_m": {"Ca": 115, "Cu": 240, "O": 149}, "rms_displacement_along_one_axis_at_298_K_Å": {"Ca": 0.077, "Cu": 0.069, "O": 0.087}, "rms_displacement_along_one_axis_at_0_K_Å": {"Ca": 0.047, "Cu": 0.039, "O": 0.06}, "rms_displacement_by_axis_at_298_K_Å": {"Ca": {"c": 0.075, "perpendicular to c": 0.078}, "Cu": {"c": 0.088, "perpendicular to c": 0.057}, "O": {"c": 0.106, "perpendicular to c": 0.076}}}, "measured": ["The measured highest infrared-active phonon that isn't an LO mode is 573 cm⁻¹, at 300 K, by infrared reflectivity, on a film (Dore et al., arXiv:cond-mat/9702235, 1997).", "A measured frequency includes anharmonicity, which a harmonic one leaves out, and a mode that the measurement doesn't see can lie higher.", "Measured on CaCuO2 (infinite-layer, P4/mmm): highest zone-centre phonon 573 cm⁻¹ (film, 300 K, infrared reflectivity)."], "ground_state": {"method": "r²SCAN", "program": "dft", "energy_above_hull_meV_per_atom": 8, "magnetic_order": "antiferromagnetic"}, "notes_on_the_results": {"notes": ["With so small a gap the electrons are smeared by 0.15 eV, as a metal's are, which can put some of them across it.", "The band gap in r²SCAN is too small for Born charges, so the LO–TO splitting is left out near Γ, and the top of each band of modes may be too low. So may the highest frequency, and any gap between the bands may be too wide or not be real.", "The zone's boundary is listed only where a wave doubles the cell. The softest mode there has 63% of its kinetic energy on O and 37% on Ca, and moves the atoms mostly along c. O moves furthest.", "The spectrum has no gap wider than 6 cm⁻¹.", "The forces are those of its calculated antiferromagnetic order at 0 K.", "The remaining notes are on the crystal's structure and ground state.", "Learned potentials relaxed some other structures of this formula and put them higher, and DFT didn't calculate them, so one may still be lower.", "Without a U, the gap in r²SCAN of a compound with moments on an open d shell can be several times too narrow."]}, "run_times": {"this_property": ["r²SCAN single point, 30 runs (spin-polarised): from 10 s (8 atoms, 1,536 k-points) to 6.2 min (32 atoms, 384 k-points) on 16 vCPUs, summing to 48 min.", "phonopy, phonon spectrum and thermal properties from given force constants (4 atoms): 3 s on 4 vCPUs (AMD EPYC).", "phonopy, phonon density of states from given force constants (4 atoms): 2 s on 4 vCPUs (AMD EPYC).", "phonopy, phonon dispersion from given force constants (4 atoms): 2 s on 4 vCPUs (AMD EPYC).", "Together these used 13 vCPU-hours."]}}